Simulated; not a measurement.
{"formula": "Hf2CuSi4", "space_group": "Cmcm", "property": "plasma frequency and Fermi velocity", "method": {"name": "r²SCAN", "program": "The DFT code and BoltzTraP2 26.3.1", "known_error": "In our tests on 28 metals, its plasma frequencies missed the measured ones by 13% in the median and were mostly too high, most of all in the magnets Fe and FeSn, at 1.7 and 2.6 times the measured."}, "notes": ["BoltzTraP2 interpolated the bands from 2970 irreducible k-points. The sums over the Fermi surface are at 300 K, without spin–orbit coupling. The plasma frequency is Drude's, unscreened. All electrons are taken to have one mean free path λ, which isn't calculated. Correlations that make electrons heavier are left out."], "values": {"plasma_frequency_eV": 3.53, "rms_fermi_velocity_1e5_m_per_s": 5.52, "resistivity_times_mean_free_path_1e-16_ohm_m2": 23.3, "lowest_plasma_frequency_eV": 2.16, "highest_plasma_frequency_eV": 4.25, "resistivity_times_mean_free_path_along_best_axis_1e-16_ohm_m2": 16.6, "resistivity_times_mean_free_path_along_worst_axis_1e-16_ohm_m2": 52.5}, "structure": {"cell": {"a": 3.662, "b": 32.474, "c": 3.654}, "sites": [["Hf", "4c", 0, 0.0468, 0.25], ["Hf", "4c", 0, 0.3236, 0.25], ["Cu", "4c", 0, 0.75, 0.25], ["Si", "4c", 0, 0.203, 0.25], ["Si", "4c", 0, 0.4759, 0.25], ["Si", "4c", 0, 0.6122, 0.25], ["Si", "4c", 0, 0.8876, 0.25]], "relaxed_in": "r²SCAN", "starting_structure": "a calculated one from the Materials Project"}, "ground_state": {"method": "r²SCAN", "program": "dft", "energy_above_hull_meV_per_atom": 3, "magnetic_order": "none"}, "notes_on_the_results": {"notes": ["The plasma frequency is 4.25 eV along a, 3.82 along c and 2.16 along b, with a root mean square of 3.53. On their own k-mesh, these sums have 0.24 states per eV and atom at the Fermi level.", "The resistivity times λ is 16.6 × 10⁻¹⁶ Ω m² along a, 20.4 along c and 52.5 along b, with a harmonic mean of 23.3."]}, "run_times": {"this_property": ["r²SCAN single point with band energies, 11 runs (14 atoms, 216 k-points): from 10 s (bands at 75 k-points) to 52 s (bands at 1,164 k-points) on 16 vCPUs (AMD EPYC), summing to 5.4 min.", "BoltzTraP2, band interpolation and Boltzmann transport, 5 runs (14 atoms, 6 bands): from 3 s (75 irreducible k-points) to 60 s (2,970 irreducible k-points) on 4 vCPUs (AMD EPYC), summing to 80 s.", "Together these used 91 vCPU-minutes."]}}